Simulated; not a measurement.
{"formula": "ScOF", "space_group": "Pnma", "property": "effective masses", "method": {"name": "r²SCAN without spin–orbit coupling or phonons, as the bare bands' conductivity masses, averaged over each edge's carriers at 300 K", "program": "The DFT code and BoltzTraP2 26.3.1", "known_error": "We have no test on bands as narrow as its holes', whose masses depend strongly on the functional, and whose real carriers often hop as small polarons, while in our tests the electrons' masses of 12 semiconductors were 8% off HSE06's."}, "notes": ["A carrier's mass is the harmonic mean over directions.", "The distance to the next band is the least at one k-point, among the states within 0.1 eV of the edge.", "Coordinates of k are in the reciprocal axes of the conventional cell.", "The remaining notes are on the crystal's structure and ground state.", "The gap in r²SCAN is typically 20 to 30% too narrow, by our tests."], "caution": "The crystal's structure or ground state is in some doubt; see the notes after the results.", "structure": {"cell": {"a": 7.25, "b": 3.412, "c": 5.394}, "sites": [["Sc", "4c", 0.1608, 0.25, 0.1336], ["O", "4c", 0.3718, 0.25, 0.4033], ["F", "4c", 0.3889, 0.25, 0.8814]], "relaxed_in": "r²SCAN", "starting_structure": "a calculated one from the Open Quantum Materials Database"}, "values": {"electron_mass_mₑ": 2.8, "electron_masses_by_direction_mₑ": {"along b": 2.7, "along c": 2.8, "along a": 2.9}, "electron_density_of_states_mass_mₑ": 4.4, "effective_density_of_conduction_states_at_300_K_per_cm3": 2.3e+20, "conduction_bottom_at": "near k = (0, 0.3, 0)", "distance_to_the_next_conduction_band_eV": 0.22, "hole_mass_mₑ": 4.0, "hole_masses_by_direction_mₑ": {"along a": 2.7, "along b": 4.5, "along c": 5.8}, "hole_density_of_states_mass_mₑ": 3.6, "effective_density_of_valence_states_at_300_K_per_cm3": 1.7e+20, "valence_top_at": "Γ", "distance_to_the_next_valence_band_eV": 0.09}, "ground_state": {"method": "r²SCAN", "program": "dft", "energy_above_hull_meV_per_atom": 38, "magnetic_order": "none"}, "notes_on_the_results": {"notes": ["The remaining notes are on the crystal's structure and ground state.", "The crystal lies 38 meV per atom above another structure of this formula, one from the Materials Project in space group P2_1/c."]}, "run_times": {"this_property": ["r²SCAN single point with band energies, 2 runs (12 atoms, 80 k-points): 8 s (bands at 1 k-point) and 11 s (bands at 84 k-points) on 4 vCPUs (Intel Xeon).", "r²SCAN single point with band energies, 4 runs (12 atoms, 80 k-points): from 5 s to 8 s (both of those: bands at 320 k-points) on 16 vCPUs, summing to 27 s.", "BoltzTraP2, band interpolation and Boltzmann transport (12 atoms, 10 bands, 533 irreducible k-points): 8 s on 4 vCPUs (AMD EPYC).", "Together these used 9.0 vCPU-minutes."]}}